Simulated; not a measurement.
{"formula": "Ta3N5", "space_group": "Cmcm", "property": "a dopant's or impurity's charge states, levels and formation energy", "of": {"defect": "interstitial Mg"}, "series": ["Guests between the atoms in Ta3N5 (Cmcm)", "Mg between the atoms in different crystals"], "results": {"r²SCAN": {"method": {"name": "r²SCAN supercell at one k-point, searched from several starting structures in PBEsol, corrected for its size, and set against HSE06's band edges, with the energies of the states that are stable or nearly so from a larger supercell of 160 atoms", "program": "VASP 6.6.1 for the supercells and the alignment of the band edges, and our DFT code for the host's permittivities, gap in HSE06 and competing phases, with our own scripts for the search, the relaxations and the size correction", "known_error": "As it's run here, against 10 measured levels of interstitials (all in Si or Ge), this method was 0.08 eV off on average, or 7% of the gap (18% at worst), where guessing mid-gap is 27% off. Any that it didn't find in the gap (2) count as at its edge. That passed our mark. The tests of the method as it's run here weren't blind: the calculation, and our rules for which values count, were refined after results on those cases had been seen, though nothing was fitted to them. Formation energies were checked only for 8 interstitial 3d metals in Si, and were 0.43 eV (16%) from measured ones on average, and mostly too low.", "formation_energies": "They are VASP's, all lowered by 0.01 eV, which is our DFT code's difference from it on single points at a charge of +2, each with its own elements. That is because VASP's PAW files here are lighter."}, "values": {"host_band_gap_in_HSE06_eV": 2.27, "stable_charges": [2, 1, 0], "further_charges_may_be_stable": true, "transition_levels": [{"charges": "+2/+1", "rests_on": "a hydrogen-like model with r²SCAN's band mass", "above_valence_band_eV": 2.26, "below_conduction_band_eV": 0.01, "kind": "shallow donor"}, {"charges": "+1/0", "rests_on": "a hydrogen-like model with r²SCAN's band mass", "above_valence_band_eV": 2.27, "below_conduction_band_eV": 0.0, "kind": "shallow donor"}], "formation_energy_with_fermi_level_at_valence_band_top_eV": {"+2": -2.77, "+1": -0.51, "0": 1.75}, "formation_energy_with_fermi_level_in_mid_gap_eV": -0.5, "growth_for_these_energies": {"chemical_potentials_from_elements_at_0_K_eV": {"Mg": -1.96}, "in_equilibrium_with": ["solid TaN from the Materials Project", "solid MgTa₂N₃ from the Materials Project"]}}, "bader_charges": {"method": "Bader's partition of r²SCAN's density in our DFT code, on VASP's structures and spins, in units of e. They are usually much smaller than formal charges.", "by_the_cell's_charge": {"+2": {"guest": 1.73, "nearest_neighbours": [{"element": "N", "count": 7, "mean_charge": -1.7, "in_the_perfect_crystal": -1.61}]}}}, "second_code": {"method": "Our DFT code repeated the stable states in r²SCAN as single points on VASP's structures and spins, with its own PAW files and its own energies of the elements. It then searched each for a lower electronic state, with the spin free and the atoms held. The structures, the band edges, any change in a larger supercell and any hydrogen-like estimate are taken from the first calculation, so those aren't checked.", "formation_energy_from_the_elements_in_mid_gap": {"VASP_eV": -2.45, "dft_eV": -2.46, "difference_as_percent": -0.2}, "search_by_charge": {"+2": "It found no state more than 0.05 eV lower."}}}, "HSE06": {"method": {"name": "HSE06 supercell at one k-point, with the atoms relaxed from where r²SCAN left them after a search in PBEsol, and corrected for its size, with r²SCAN's changes of energy in a larger supercell of 160 atoms", "program": "Our DFT code, after the semilocal runs in VASP 6.6.1, with our own scripts for the search, the relaxations and the size correction", "known_error": "As it's run here, against 9 measured levels of interstitials (all in Si or Ge), this method was 0.13 eV off on average, or 12% of the gap (28% at worst), where guessing mid-gap is 26% off. Any that it didn't find in the gap (2) count as at its edge. That missed our pass mark, since it lacked over a fifth of the levels. It gave no value for 1 more. The tests of the method as it's run here weren't blind: the calculation, and our rules for which values count, were refined after results on those cases had been seen, though nothing was fitted to them."}, "values": {"host_band_gap_eV": 2.27, "stable_charges": [2, 1, 0], "further_charges_may_be_stable": true, "transition_levels": [{"charges": "+2/+1", "rests_on": "a hydrogen-like model with r²SCAN's band mass", "above_valence_band_eV": 2.26, "below_conduction_band_eV": 0.01, "kind": "shallow donor"}, {"charges": "+1/0", "rests_on": "a hydrogen-like model with r²SCAN's band mass", "above_valence_band_eV": 2.27, "below_conduction_band_eV": 0.0, "kind": "shallow donor"}]}}, "DD-RSH-CAM": {"method": {"name": "DD-RSH-CAM supercell at one k-point, with the atoms relaxed from where r²SCAN left them after a search in PBEsol, and corrected for its size, with r²SCAN's changes of energy in a larger supercell of 160 atoms", "program": "Our DFT code, after the semilocal runs in VASP 6.6.1, with our own scripts for the search, the relaxations and the size correction", "known_error": "As it's run here, against 9 measured levels of interstitials (all in Si or Ge), this method was 0.23 eV off on average, or 20% of the gap (54% at worst), and mostly too high, where guessing mid-gap is 26% off. Any that it didn't find in the gap (2) count as at its edge. That missed our pass mark, since it lacked over a fifth of the levels. It gave no value for 1 more. The tests of the method as it's run here weren't blind: the calculation, and our rules for which values count, were refined after results on those cases had been seen, though nothing was fitted to them."}, "values": {"host_band_gap_eV": 2.31, "stable_charges": [2, 1, 0], "further_charges_may_be_stable": true, "transition_levels": [{"charges": "+2/+1", "rests_on": "a hydrogen-like model with r²SCAN's band mass", "above_valence_band_eV": 2.3, "below_conduction_band_eV": 0.01, "kind": "shallow donor"}, {"charges": "+1/0", "rests_on": "a hydrogen-like model with r²SCAN's band mass", "above_valence_band_eV": 2.31, "below_conduction_band_eV": 0.0, "kind": "shallow donor"}]}}}, "agreement": "The functionals r²SCAN, HSE06 and DD-RSH-CAM agree that this defect can turn positive (a donor level), and that it is stable at a charge of +2, +1 and 0. A level counts here however deep it is, and needn't dope the crystal. Further charges may be stable in each. Of the levels that can be compared, (+2/+1) differs most: r²SCAN, HSE06 and DD-RSH-CAM make it shallow by the same hydrogen-like model, and differ by under 1% of the gap. These results aren't independent: the hybrids start from r²SCAN's structures and spins, or from each other's, and try no other charge, and r²SCAN takes HSE06's band edges.", "formation_energy_from_the_elements_in_mid_gap": {"about": "The guest comes from its element at 0 K, and any atom that it replaces returns to its own, so no compound limits their chemical potentials. The Fermi level is in the middle of HSE06's gap, and each method has its own lowest charge there. The elements have r²SCAN's structures and magnetic orders in each method, but for weak moments and moves worth under 0.05 eV, and any change that r²SCAN found in a larger supercell is added in each. Unless it's noted otherwise, the r²SCAN and rev-vdW-DF2 values are VASP's, shifted by our DFT code's difference from it on single points in r²SCAN. The HSE06 value comes from the same code and supercells as its levels, with no dispersion forces. The rev-vdW-DF2 value comes from single points in VASP on r²SCAN's structures and spins, at each charge within 0.5 eV of the lowest in r²SCAN. HSE06's and rev-vdW-DF2's formation energies haven't been checked against measurements.", "r²SCAN": {"program": "VASP, shifted towards our DFT code", "charge": 2, "energy_eV": -2.46}, "HSE06": {"program": "our DFT code", "charge": 2, "energy_eV": -2.5, "by_charge_with_fermi_level_at_valence_band_top_eV": {"+2": -4.77}}, "rev-vdW-DF2": {"program": "VASP, shifted towards our DFT code", "charge": 2, "energy_eV": -2.36}, "agreement": {"on_the_sign": "they agree", "spread_eV": 0.14, "spread_as_percent_of_the_mean_size": 6}}, "explaining_quantities": {"about": "These are for the first supercell, and the charges that came out stable, except those whose energy is only an estimate. Each functional relaxes from the last one's structure, and stops once it's predicted to gain under 8 meV more (16 in r²SCAN, after its first step), so distances may be a few hundredths of an Å off its own minimum, or still the last one's. One k-point can split bonds that should be equal, by as much as 6% for a soft centre in a narrow gap, and so a splitting of that size doesn't show a real distortion. A guest's move off its site may be false too. Orbitals are Kohn–Sham ones at the supercell's one k-point, which misses the band edges, and count from that functional's own valence-band top with no correction for the cell's charge, so they aren't transition levels. The nearest atoms needn't all be bonded.", "host_band_edges_on_r²SCAN's_structure_with_the_mean_potentials_aligned": {"r²SCAN": {"valence_band_top_eV": 0.0, "conduction_band_bottom_eV": 1.58}, "HSE06": {"valence_band_top_eV": -0.42, "conduction_band_bottom_eV": 1.85}}, "host_static_permittivity_in_r²SCAN_principal_values": [33.6, 38.1, 57.0], "r²SCAN": {"moments_and_shares": "within VASP's atomic spheres", "by_charge": {"+2": {"no_atom_moved_in_this_functional": true, "nearest_atoms_Å": {"N": [2.24, 2.24, 2.24, 2.25, 2.56, 2.56, 2.74]}, "largest_move_of_a_host_atom_Å": 0.21, "the_cell's_moment_μB": 0, "highest_filled_orbital": {"eV": -0.28, "percent_on_the_guest": 0}, "lowest_empty_orbital": {"eV": 2.05, "percent_on_the_guest": 0}}}}, "HSE06": {"moments_and_shares": "Hirshfeld's and Voronoi's, in our DFT code", "by_charge": {"+2": {"nearest_atoms_Å": {"N": [2.24, 2.24, 2.25, 2.25, 2.56, 2.56, 2.72]}, "largest_move_of_a_host_atom_Å": 0.21, "the_cell's_moment_μB": 0, "highest_filled_orbital": {"eV": -0.29, "percent_on_the_guest": 0}, "lowest_empty_orbital": {"eV": 2.78, "percent_on_the_guest": 0}}}}, "DD-RSH-CAM": {"moments_and_shares": "Hirshfeld's and Voronoi's, in our DFT code", "by_charge": {"+2": {"nearest_atoms_Å": {"N": [2.24, 2.24, 2.24, 2.25, 2.56, 2.56, 2.72]}, "largest_move_of_a_host_atom_Å": 0.21, "the_cell's_moment_μB": 0, "highest_filled_orbital": {"eV": -0.29, "percent_on_the_guest": 0}, "lowest_empty_orbital": {"eV": 2.82, "percent_on_the_guest": 0}}}}}, "structure": {"host": {"relaxed_in": "r²SCAN", "relaxed_by": "our DFT code", "cell": {"a": 3.872, "b": 10.262, "c": 10.298}, "sites": [["Ta", "4c", 0, 0.1966, 0.25], ["Ta", "8f", 0, 0.1334, 0.56], ["N", "4c", 0, 0.763, 0.25], ["N", "8f", 0, 0.047, 0.1187], ["N", "8f", 0, 0.3079, 0.0741]], "starting_structure": "a measured one from the Crystallography Open Database"}, "defect_in_r²SCAN": {"supercell_vectors_Å": [[0.0, -10.262, 0.0], [0.0, 0.0, 10.298], [-9.681, -5.131, 0.0]], "the_16_nearest_atoms_from_the_guest_by_charge_Å": {"+2": [["N", -1.73, 0.52, 1.32], ["N", 1.73, 0.53, 1.32], ["N", 1.74, 0.53, -1.32], ["N", -1.74, 0.53, -1.32], ["N", 0.0, -1.87, -1.75], ["N", 0.0, -1.87, 1.75], ["N", 0.0, 2.74, 0.0], ["Ta", 1.97, 2.14, 0.0], ["Ta", -1.99, 2.14, 0.0], ["N", 1.93, -2.4, 0.0], ["N", -1.93, -2.39, 0.0], ["Ta", -1.95, -1.34, 1.99], ["Ta", -1.95, -1.34, -1.99], ["Ta", 1.96, -1.34, 1.99], ["Ta", 1.96, -1.34, -2.0], ["Ta", -0.01, -3.13, 0.0]]}}}, "notes": {"on all the methods": ["Charges from +2 to 0 were calculated, in a supercell of 80 atoms whose images lie 10.3 Å apart. There, at one mean-value k-point, away from Γ, VASP relaxed 18 defect structures with PBEsol, and then, with r²SCAN, the best at each charge that the defect held. A relaxation stops, often at its first step in the second functional, once it is predicted to gain under 4 meV more in the first or 8 meV in the second (16 after its first step), and that gain is counted. One that runs out of steps may have up to 50 meV left. The size correction (after Kumagai and Oba) uses a static permittivity of 34 to 57 by axis. Of the structures in PBEsol, 4 began from random places, at a charge of +2. Where PBEsol left other forms near the best there, the lowest few were relaxed in r²SCAN too. That stage found no clearly lower state that is counted.", "No run was made at a negative charge, since the search stops where PBEsol shows no level of the defect's own for more electrons, so such a state isn't ruled out.", "Only its likeliest places and some random ones were calculated, so a lower one may have been missed.", "A guest that takes a host atom's site, and leaves that atom between the others, can count as this defect too, but the search often misses such forms. The values aren't compared with those of the two as separate defects, which may cost less.", "Only the nearest neighbours are listed, so longer bonds may be left out.", "Every value leaves out spin–orbit coupling, which in r²SCAN hardly changes the host's gap.", "The host was relaxed with its symmetry kept. On a coarser k-mesh that both codes took, VASP's gap with the supercell's PAW files differs from our DFT code's in HSE06 by −0.074 eV (−3.2%), and in DD-RSH-CAM by −0.147 eV (−6.4%). The conduction-band bottom is set by our DFT code's gap, so depths below it from VASP's cells would change by as much against VASP's own.", "DD-RSH-CAM's share of exact exchange comes from the electronic permittivity in r²SCAN, and wasn't made self-consistent. Fitted to the screening in the random-phase approximation on r²SCAN's bands, its inverse range is 1.43 Å⁻¹.", "The search can still miss a lower structure. In 91 settled defects of a random sample, twelve further random starting structures at each charge that they held lowered the least energy at some Fermi level by over 0.1 eV in 11, in r²SCAN's first supercell. The median of those falls was 0.4 eV (17% of the gap), and the largest 1.9 eV. Counting unstable charges too, 27 of 424 states fell by over 0.1 eV. This record's values include no such further random structures.", "To scale any error here, 0.1 eV is 4.4% of this crystal's gap in HSE06. The tests and other runs of ours that the methods' notes cite mostly used earlier builds of the programs."], "on r²SCAN": ["Aligned by the mean electrostatic potential, HSE06's valence-band top lies 0.42 eV below r²SCAN's, and its conduction-band bottom 0.26 eV above r²SCAN's, whose gap is 1.58 eV with the supercell's settings. Unless it is said below, a deep level stays put while those edges move, so its depth changes by that edge's shift.", "With r²SCAN, VASP also relaxed the states that are stable or nearly so in a larger supercell, of 160 atoms whose images lie 12.9 Å apart, and corrected them likewise. That changed their energies by −0.03 eV at +2. The results include those changes, while the structures are the first cell's. Any other charge takes the change of the nearest one that was repeated. Counting from the valence-band top, the first cell alone gave (+2/+1) shallow, about 0.014 eV from the conduction-band bottom by a hydrogen-like model; (+1/0) shallow, under 0.01 eV from the conduction-band bottom by a hydrogen-like model.", "The level (+2/+1) is shallow: no deeper state of its electron was found by a search that began in PBEsol, and a hydrogen-like model with a calculated band mass of 0.46 free-electron masses binds it by roughly 0.014 eV. The level (+1/0) is shallow: no deeper state of its electron was found by a search that began in PBEsol, and a hydrogen-like model with a calculated band mass of 0.46 free-electron masses binds it by under 0.01 eV.", "At a charge of +2, it has 7 N at 2.24 to 2.74 Å.", "By these energies the crystal can't form from N₂ at 1000 K and 1 bar (−1.03 eV for N), so the growth that needs the least of that gas is taken, whether or not it is the best. From its element at 0 K, whatever else that would form, it costs 1.96 eV less.", "With the Fermi level less than 1.38 eV above the valence-band top its energy is below zero, so it would form until it had pushed the Fermi level back.", "The chemical potentials rest on energies at 0 K in r²SCAN, by our DFT code, of the elements, the host and any competing phases, each relaxed within its symmetry and searched for lower magnetic states in small cells. Those phases were picked from lists of known and predicted crystals by earlier calculations and learned potentials' estimates, so one may have been missed. Unmeasured cells that seem to be only the host with a little of the guest weren't counted.", "The potentials depend on a compound of which our lists have no measured structure. If it isn't really so stable, the defect would usually cost less."], "on HSE06": ["Our DFT code then relaxed the perfect cell and two of the defect's structures in HSE06, on the same lattice. The perfect cell's atoms moved by up to 0.01 Å, which gained 0.03 eV, and the defect's structures were given the same moves beforehand. The valence-band top and the gap of 2.27 eV are HSE06's by our DFT code for the crystal's own cell, whose atoms were relaxed likewise, but on a k-mesh and with its symmetry kept. That hardly changed the gap.", "At each structure's end our DFT code searched for a lower electronic state, with the net spin free. The atoms were held in that search, so it can miss a state that is lower only once they have moved. For the states that count it found none more than 0.03 eV lower.", "With r²SCAN, VASP also relaxed the states that are stable or nearly so in a larger supercell, of 160 atoms whose images lie 12.9 Å apart, and corrected them likewise. That changed their energies by −0.03 eV at +2. HSE06 wasn't run in that cell, and its energies at those charges are given the same changes. Any other charge takes the change of the nearest one that was repeated.", "As the Fermi level rises through the gap, the defect's charge goes from +2 to +1, then 0. (+2/+1) is shallow: no deeper state of its electron was found, and a hydrogen-like model with a calculated band mass of 0.46 free-electron masses binds it by roughly 0.014 eV. (+1/0) is shallow: no deeper state of its electron was found, and a hydrogen-like model with a calculated band mass of 0.46 free-electron masses binds it by under 0.01 eV. No negative state was found to be stable in the gap.", "Counting from the valence-band top, the study from r²SCAN's energies, in the same gap, has (+2/+1) shallow, about 0.014 eV from the conduction-band bottom by a hydrogen-like model; (+1/0) shallow, under 0.01 eV from the conduction-band bottom by a hydrogen-like model.", "At a charge of +2, it has 7 N at 2.24 to 2.72 Å.", "In HSE06 some of the charge is in a band at a charge of +1, so that state is left out.", "The defect's own relaxation in HSE06 gained 0.01 eV at +2.", "These further numbers aren't settled. A state at a charge of +1 isn't counted, since some of the charge is in a band. If it is counted, then by HSE06's own states, at +2 and +1, (+2/+1) lies 0.28 eV inside the conduction band. The energy of so spread an electron depends on the cell. At its one k-point, the perfect crystal's lowest empty level lies 0.55 eV above the conduction-band bottom, and the electron gains up to 0.13 eV by exchange with itself.", "A shallow level's depth isn't the hybrid's own, since the model takes the mass and permittivity that the study in r²SCAN used."], "on DD-RSH-CAM": ["Our DFT code then relaxed the perfect cell and two of the defect's structures in DD-RSH-CAM, on the same lattice. The perfect cell's atoms moved by up to 0.01 Å, which gained 0.04 eV, and the defect's structures were given the same moves beforehand. The valence-band top and the gap of 2.31 eV are DD-RSH-CAM's by our DFT code for the crystal's own cell, whose atoms were relaxed likewise, but on a k-mesh and with its symmetry kept. That widened the gap by 0.01 eV. DD-RSH-CAM's share of exact exchange falls from 100% at short range to 11% at long range, which is the inverse of the crystal's electronic permittivity, and is half way between at 0.3 Å. Where a band edge is made of d levels whose shell isn't full, DD-RSH-CAM's gap can be far too wide: by 1 to 3 eV in the monoxides from MnO to NiO (Liu et al., 2020, J. Phys.: Condens. Matter 32, 015502). In our tests it is 0.7 eV too wide in TiO₂, whose shell is empty, and in LiCoO₂, whose cobalt has no moment, it is 6.5 eV where HSE06 gives 4.2.", "At each structure's end our DFT code searched for a lower electronic state, with the net spin free. The atoms were held in that search, so it can miss a state that is lower only once they have moved. For the states that count it found none more than 0.03 eV lower.", "With r²SCAN, VASP also relaxed the states that are stable or nearly so in a larger supercell, of 160 atoms whose images lie 12.9 Å apart, and corrected them likewise. That changed their energies by −0.03 eV at +2. DD-RSH-CAM wasn't run in that cell, and its energies at those charges are given the same changes. Any other charge takes the change of the nearest one that was repeated.", "As the Fermi level rises through the gap, the defect's charge goes from +2 to +1, then 0. (+2/+1) is shallow: no deeper state of its electron was found, and a hydrogen-like model with a calculated band mass of 0.46 free-electron masses binds it by roughly 0.014 eV. (+1/0) is shallow: no deeper state of its electron was found, and a hydrogen-like model with a calculated band mass of 0.46 free-electron masses binds it by under 0.01 eV. No negative state was found to be stable in the gap.", "Counting from the valence-band top, the study from r²SCAN's energies, in HSE06's gap of 2.3 eV, has (+2/+1) shallow, about 0.014 eV from the conduction-band bottom by a hydrogen-like model; (+1/0) shallow, under 0.01 eV from the conduction-band bottom by a hydrogen-like model.", "At a charge of +2, it has 7 N at 2.24 to 2.72 Å.", "In DD-RSH-CAM some of the charge is in a band at a charge of +1, so that state is left out.", "The defect's own relaxation in DD-RSH-CAM gained 0.01 eV at +2.", "These further numbers aren't settled. A state at a charge of +1 isn't counted, since some of the charge is in a band. If it is counted, then by DD-RSH-CAM's own states, at +2 and +1, (+2/+1) lies 0.21 eV inside the conduction band. The energy of so spread an electron depends on the cell. At its one k-point, the perfect crystal's lowest empty level lies 0.55 eV above the conduction-band bottom, and the electron gains up to 0.19 eV by exchange with itself.", "A shallow level's depth isn't the hybrid's own, since the model takes the mass and permittivity that the study in r²SCAN used."]}, "run_times": ["HSE06 single point, with a search for lower states, in our DFT code (80 atoms): 674 s on 8 vCPUs (AMD EPYC).", "HSE06 relaxation, with a search for lower states, in our DFT code, 3 runs (80 to 81 atoms): 453 to 2,132 s each on 8 vCPUs (AMD EPYC, Intel Xeon).", "HSE06 band edges of the host in our DFT code (16 atoms): 33 s on 16 vCPUs (AMD EPYC).", "HSE06 relaxation of the host's own cell in our DFT code (16 atoms): 104 s on 8 vCPUs (AMD EPYC).", "HSE06 band edges of the host in our DFT code (16 atoms): 78 s on 8 vCPUs (AMD EPYC).", "DD-RSH-CAM single point, with a search for lower states, in our DFT code (80 atoms): 1,794 s on 8 vCPUs (Intel Xeon).", "DD-RSH-CAM relaxation, with a search for lower states, in our DFT code, 3 runs (80 to 81 atoms): 1,071 to 4,759 s each on 8 vCPUs (Intel Xeon).", "DD-RSH-CAM band edges of the host in our DFT code (16 atoms): 43 s on 16 vCPUs (AMD EPYC).", "DD-RSH-CAM relaxation of the host's own cell in our DFT code (16 atoms): 138 s on 8 vCPUs (AMD EPYC).", "DD-RSH-CAM band edges of the host in our DFT code (16 atoms): 245 s on 8 vCPUs (Intel Xeon).", "HSE06 single point of a reference in our DFT code (2 atoms): 24 s on 8 vCPUs (AMD EPYC).", "r²SCAN single point, with a search for lower states, in our DFT code, 2 runs (80 to 81 atoms): 65 to 79 s each on 8 vCPUs (AMD EPYC).", "r²SCAN single point of a reference in our DFT code (2 atoms): 3 s on 8 vCPUs (AMD EPYC)."]}